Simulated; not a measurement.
{"formula": "AgCuZnSiTe4", "space_group": "I-4", "property": "point defect", "of": {"defect": "Te vacancy"}, "method": {"name": "r²SCAN+rVV10 supercell at one k-point, searched from several starting structures in PBEsol, corrected for its size, and set against HSE06's band edges", "program": "VASP 6.6.1, with our DFT code for the band edges and the permittivity, and pydefect 0.10.1 for the correction", "known_error": "Seven anion vacancies' levels were 0.6 eV from measured ones on average; formation energies were 0.5 eV off for Schottky and Frenkel pairs, nearly all in halides, and a like calculation of neutral oxygen vacancies was 0.8 eV off."}, "notes": ["The remaining notes are on the crystal's structure and ground state.", "The ground state's two gaps alone don't show whether spin–orbit coupling has inverted the bands.", "r²SCAN+rVV10 puts Cu's and Ag's filled d levels too high, so such a compound's gap is typically 0.6 to 1.1 eV too narrow, and can close.", "With spin–orbit coupling a gap in r²SCAN+rVV10 is usually too narrow, unless the bands are inverted, so it needn't be nearer the real one than the gap without."], "caution": "Some of these results are doubtful; see the notes after them.", "values": {"host_band_gap_eV": 0.98, "stable_charges": [0, -2], "transition_levels": [{"charges": "0/-2", "above_valence_band_eV": 0.72, "below_conduction_band_eV": 0.26}], "formation_energy_with_fermi_level_at_valence_band_top_eV": {"+1": 2.77, "0": 2.22, "-1": 3.11, "-2": 3.66}, "formation_energy_with_fermi_level_in_mid_gap_eV": 2.22, "growth_for_these_energies": {"favours_the_defect": "most", "chemical_potentials_from_elements_at_0_K_eV": {"Te": -0.01}, "in_equilibrium_with": ["the phases into which the crystal would decompose, in its place", "solid Si₂Te₃ from our own calculations", "solid SiTe₂ (structure by analogy)"]}}, "structure": {"cell": {"a": 6.038, "c": 12.176}, "sites": [["Ag", "2a", 0, 0, 0], ["Cu", "2b", 0, 0, 0.5], ["Zn", "2c", 0, 0.5, 0.25], ["Si", "2d", 0, 0.5, 0.75], ["Te", "8g", 0.228, 0.2461, 0.6266]], "relaxed_in": "r²SCAN+rVV10", "starting_structure": "a calculated one from the Open Quantum Materials Database"}, "ground_state": {"method": "r²SCAN+rVV10", "program": "our DFT code", "energy_above_hull_meV_per_atom": 28, "magnetic_order": "none"}, "notes_on_the_results": {"notes": ["Charges from +2 to −2 were calculated, in a supercell of 48 atoms whose images lie 11.3 Å apart. There, at one mean-value k-point, away from Γ, VASP relaxed 15 defect structures with PBEsol, and then, with r²SCAN+rVV10, the best at each charge that the defect held. A relaxation stops, often at its first step in the second functional, once it is predicted to gain under 4 meV more in the first or 8 meV in the second, and that gain is counted. One that runs out of steps may have up to 50 meV left. The size correction (after Kumagai and Oba) uses a static permittivity of 11.1 to 11.9 by axis, from our DFT code's perturbation theory with r²SCAN. That functional gives this crystal a direct gap of only 0.48 eV, so the permittivity is a rough one, from a coarse k-mesh that avoids the points of high symmetry.", "Aligned by the mean electrostatic potential, HSE06's valence-band top lies 0.36 eV below r²SCAN+rVV10's, and its conduction-band bottom 0.16 eV above r²SCAN+rVV10's, whose gap is 0.46 eV with the supercell's settings. These values leave out spin–orbit coupling, which narrows the ground state's gap by 0.17 eV. Unless it is said below, a deep level stays put while those edges move, so its depth changes by that edge's shift.", "The level (0/−2) takes more than one electron at once (negative U), and there the charge −1 lies 0.17 eV higher.", "At a charge of 0, one Ag atom nearby moves 2.3 Å, and then has 1 Si at 2.48 Å, 1 Zn at 2.79 Å and 1 Te at 2.90 Å. At a charge of −2, one Zn atom nearby moves 3.1 Å, into the empty site, and then has 1 Si at 2.34 Å, 1 Cu at 2.36 Å and 1 Ag at 2.50 Å.", "These energies put the crystal 28 meV per atom above its competing phases of other formulas, which is within the functional's error, so it is taken as level with them, which narrows the chemical potentials' range or fixes them.", "The following capture's numbers are only for information, and aren't settled, since its level may in truth be shallow. At a charge of −2 the defect can capture a hole from the valence-band top, which frees 0.55 eV. The atoms then rearrange, by 34.6 amu^½ Å in mass-weighted distance, and give 0.10 eV to phonons, so the emission peaks at 0.45 eV. Of that relaxation, 0.03 eV is the correction for the cell's size, mostly for the ions' polarisation beyond it. The motion and its forces are only those within the cell. An atom moves by 1.5 Å or more, so that distance is too long if a like site lies nearer. They relax too little within the cell for the phonons' energy to be told from noise, but by a classical estimate the band is 0.17 eV wide at half its height at 300 K. As it came, that energy is 15 meV, for a Huang–Rhys factor of 6.8, which is only for information. The two states' parabolas cross 0.49 eV up, which is the classical barrier to capture without light. Any error in HSE06's gap passes into these energies. This capture is at the level (−1/−2), 0.55 eV above the valence-band top and 0.43 eV below the conduction-band bottom. That isn't among the levels above, since the state at a charge of −1 misses being stable by 0.17 eV where it comes nearest. In that state, with one unpaired electron and 57% of the atoms' spin on one Zn, one Ag, one Si and one Te, one Ag atom nearby moves 1.9 Å towards the site, and then has 1 Si at 2.49 Å, 1 Zn at 2.57 Å and 1 Te at 2.99 Å.", "That near the conduction-band bottom, and at so high a charge, (0/−2) may not lie in the gap at all, given the error of the correction for the cell's size.", "These numbers aren't settled, and are only for information. With the Fermi level at the valence-band top, the formation energy came out at 3.31 eV at a charge of +2.", "At a charge of +1, where it isn't stable, the last carriers may be the band's own, which only so small a cell holds near the defect. At a charge of −2 it has in effect become Zn on Te's site beside a vacancy of Zn. No barrier to that change was calculated, so a plain vacancy may persist, with other levels. Only the nearest neighbours are listed, so longer bonds may be left out."]}, "run_times": {"this_property": ["Our DFT code, r²SCAN single point, 2 runs (8 atoms): 7 s (4×4×4 k-mesh) and 31 s (200 k-points) on 4 vCPUs (Intel Xeon).", "Our DFT code, r²SCAN single point with band energies, 3 runs (8 atoms): from 6 s (5×5×5 k-mesh, bands at 3 k-points) to 46 s (5×5×5 k-mesh, bands at 97 k-points) on 4 vCPUs, summing to 63 s.", "Our DFT code, HSE06 single point with band energies (8 atoms, 75 k-points, bands at 2 k-points): 2.1 min on 16 vCPUs (AMD EPYC).", "Our DFT code, HSE06 single point (8 atoms, 75 k-points): 58 s on 16 vCPUs (AMD EPYC).", "Our DFT code, r²SCAN DFPT permittivity and Born charges with their ground state (8 atoms, 4×4×4 k-mesh): 3.7 min on 16 vCPUs (AMD EPYC).", "Our DFT code, r²SCAN DFPT Γ-point phonons with their ground state (8 atoms, 4×4×4 k-mesh): 13 min on 16 vCPUs (AMD EPYC).", "pydefect, finite-size charge corrections, 17 runs: 2 to 3 s each on 4 vCPUs, summing to 37 s.", "Its runs, timed or not, include those on the perfect crystal, and any on an element, but not those behind its hull of competing phases."]}}